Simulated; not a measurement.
{"property": "core-level binding energies and their shifts (XPS)", "surface": "α-cristobalite SiO₂(101) with 4.9 single silanols per nm²", "species": "AlMe2Cl (chlorodimethylaluminium), adsorbed whole. Its Al is bonded to 1 O of the surface. It accepts 2 hydrogen bonds.", "structure_from": "r²SCAN+rVV10 in our DFT code relaxed it, after a search with a learned potential. It's the lowest structure found in which the adsorbate stays whole, and its reactions, which may lead lower, weren't searched for. In that functional it lies at -1.45 eV from the clean slab and the free adsorbate.", "series": ["Core levels after adsorption of the methylaluminium chlorides on α-cristobalite SiO₂(101) with 4.9 single silanols per nm², changing the number of Cl", "Core levels after adsorption of compounds of Al on α-cristobalite SiO₂(101) with 4.9 single silanols per nm², changing the ligands", "Core levels after adsorption of the compounds MMe2Cl on α-cristobalite SiO₂(101) with 4.9 single silanols per nm², changing the central atom M", "Core levels after adsorption of AlMe2Cl on hydroxylated crystalline oxides, changing the oxide", "Core levels after adsorption of AlMe2Cl on hydroxylated SiO₂, changing its form and face", "Core levels after adsorption of AlMe2Cl on the metals, nitrides and oxides that meet in selective deposition, changing the surface", "Core levels after adsorption of AlMe2Cl on α-cristobalite SiO₂(101), changing how the surface is ended"], "slab": "The slab was cut from the bulk crystal, with two sheets of tetrahedra. Its lowest layers are held at the bulk's places, and their cut bonds are capped with H. Its top was annealed with the learned potential PET-MAD-S 1.6, and r²SCAN+rVV10 then chose among several forms. Here its cell has 64 O, 32 Si, 22 H, Al, 2 C and Cl in all, on 1.63 nm², which makes 0.61 of the added species per nm².", "definition": "A binding energy is the energy that takes one electron out of that atom's core shell, with the other electrons relaxed and the nuclei held, as in the main line of an X-ray photoelectron spectrum (XPS). It counts from the clean face's vacuum level, with the substrate's own lines held where they are on the clean face, as spectra are aligned in practice. A measured spectrum counts from the sample's Fermi level, and so lies several eV lower, so it's the distances between the lines here, the substrate's included, that compare with one. A shift is this line less the other, so that a positive one is a higher binding energy. Its initial-state part is the change in the depth of the shell's Kohn–Sham level without a hole, and its final-state part is the rest, which is negative where the hole is better screened. Satellites, multiplets and vibrations are left out.", "method": "Plane-wave PAW DFT in VASP 6.6.1, in r²SCAN, HSE06 and PBEsol, all on that one structure, with a cutoff of 450 eV, real-space projectors, Gaussian smearing of 0.05 eV, the Γ point, and the Coulomb kernel cut off across the vacuum. The PAW files are O, Si_GW, H, Al_GW, C and Cl_GW. Each energy is the difference of two self-consistent total energies, with and without the hole (ΔSCF). The hole is spherical and has no spin, and the rest of the core is frozen. The runs have no spin. The electron leaves the slab. Our own classical correction turns the thin slab, with a hole in every cell, into a thick solid with one hole. It treats the hole as a charge in a layered dielectric (after Komsa and Pasquarello, Phys. Rev. Lett. 110, 095505, 2013), whose permittivity is the slab's own answer to a field in r²SCAN. With a hole the bands' fillings are held, with few or no empty bands, so VASP's warnings of too few bands and of their order are expected. The energy is minimised until a step gains under 3 meV, or for at most 16 steps (twice, if those still gain over 30), in PBEsol from the ground state's orbitals, and then in each other functional from the last one's. That aims at the state which grows out of the ground state, though where the hole pulls an empty level down, electrons can drift into it. Charges are Bader's, from critic2, and count the hole's own. They're only a rough guide to a shift, since a hole makes its atom's basin swell, and the border between two atoms of one element moves easily. So a species' gain of Bader electrons overstates what the hole draws from the slab, most of all where its atom is bonded to the surface. A bond here is a distance within about 0.4 Å of the sum of two covalent radii.", "scale": "The calculation gives only differences, so each functional is made to match one measured line of each element, which no shift depends on: Al 2p3/2 at 72.7 eV from the Fermi level in aluminium (as given by Preobrajenski et al., 2021), with HSE06 made to match r²SCAN on AlCl3 gas instead; Cl 2p3/2 at 207.39 eV in HCl gas (as given by Beach, 1985); C 1s at 290.84 eV in CH4 gas (as given by Wang and Chong, 2025); O 1s at 539.9 eV in H2O gas (as given by Ozaki et al., 2016); Si 2p3/2 at 107.1 eV in SiH4 gas (our estimate from the 107.3 eV that Ozaki et al., 2016 give for Si 2p, which we take for the doublet's centre). ", "known_errors": "Our lab check was on OH, water and small molecules on oxides, half of them on TiO₂. r²SCAN missed 14 measured shifts between two lines of one element in one sample by 0.30 eV on average, or 11% of their mean size (HSE06 by 0.31 eV and PBEsol by 0.29 eV), and by 1.1 at most, and had the right sign in 14 of the 14 of 0.2 eV or more. It missed 4 distances between lines of unlike elements by 0.34 eV on average, or 0.16% (HSE06 by 0.26 eV and PBEsol by 0.53 eV), and by 0.5 at most. That met our own marks. It had no case like this one, with such a species on this sort of substrate, so these values' errors may be larger. The scale of Al is set in a metallic crystal, and carries over to other materials less well. On such scales r²SCAN's binding energies of gases were off from measurements by -0.1 to +0.1 eV for Sn, -1.2 to -0.3 eV for Ti, -1.1 to -0.3 eV for Cr, +0.3 to +0.4 eV for Fe and +0.2 to +0.9 eV for Co (at most 0.3%), and no other element was tested. A distance between such a line and another element's has that error too, and shifts between like compounds should be surer. On the molecules by which we chose the PAW files, r²SCAN's shifts differed on average from those of all-electron PySCF, whose whole core relaxes, by 0.15 eV for Al (6%; 6 molecules; 0.09 eV in the final-state part alone), 0.09 eV for Cl (3%; 7 molecules; 0.03 eV in the final-state part alone), 0.05 eV for C (1%; 10 molecules; 0.03 eV in the final-state part alone), 0.03 eV for O (2%; 8 molecules; 0.05 eV in the final-state part alone) and 0.18 eV for Si (7%; 6 molecules; 0.11 eV in the final-state part alone). In tests on a few insulators and semiconductors, a line moved by 0.03 eV on average and 0.16 at most with the holes twice as far apart, at the same coverage (21 holes, in PBEsol); by 0.03 eV on average and 0.10 at most with a thicker slab (9 holes, in PBEsol); by 0.01 eV on average and 0.08 at most with a finer k-mesh (15 holes, in PBEsol); by 0.03 eV on average and 0.13 at most with a cutoff of 600 eV and exact projectors (9 holes, in r²SCAN). Between our thin slabs of one compound, the distance of the substrate's own lines from each other varies by up to about 0.4 eV (0.7 in SrTiO₃). No shift of a surface species from a free molecule was checked against measurements, and such a one also has the error of the face's vacuum level. The lines are for this coverage, and include the field of the species in the other cells. In three PBEsol tests outside metals, a quarter of the coverage moved a line by 0.14 to 0.37 eV, or 14 to 27% of the species' change to the vacuum level. A line also depends on its structure: bonds 0.02 Å shorter moved one molecule's Hf 4f by 0.22 eV.", "substrate": {"about": "Its own lines are of a hole on one atom near the clean slab's middle, which is only 4 Å under its outermost atoms, moved by their initial-state shifts to the mean of that element's atoms there.", "binding_energy_eV": {"Si 2p3/2": {"r²SCAN": 108.64, "HSE06": 108.69, "PBEsol": 108.4}, "O 1s": {"r²SCAN": 537.97, "HSE06": 537.95, "PBEsol": 537.94}}, "electronic_permittivity_in_the_slab's_middle_in_r²SCAN": 2.2, "change_of_the_vacuum_level_from_the_clean_face's_in_r²SCAN_eV": 0.23}, "lines": [{"line": "Al 2p3/2", "atom": "Al1", "which_is": "Al in AlMe2Cl, bonded to 2 C and Cl, and to O of the surface", "atoms_like_it_with_itself": 1, "bond_lengths_ang": {"C": [1.94, 1.96], "Cl": [2.22], "surface O": [1.93]}, "height_over_the_clean_face's_outermost_heavy_atom_ang": 1.8, "binding_energy_eV": {"r²SCAN": 79.24, "HSE06": 79.2, "PBEsol": 79.12}, "shifts": [{"from": "free AlMe2Cl's Al bonded to 2 C and Cl", "eV": {"r²SCAN": -1.21, "HSE06": -1.24, "PBEsol": -1.25}, "initial-state_part_in_r²SCAN_eV": -0.42, "final-state_part_in_r²SCAN_eV": -0.79}], "in_r²SCAN": {"bader_charge_without_and_with_the_hole_e": [2.33, 2.45], "species'_gain_of_bader_electrons_with_the_hole": 0.14, "correction_for_the_hole's_images_already_included_eV": 2.25}}, {"line": "Cl 2p3/2", "atom": "Cl2", "which_is": "Cl in AlMe2Cl, bonded to Al", "atoms_like_it_with_itself": 1, "bond_lengths_ang": {"Al": [2.22]}, "hydrogen_bonds": ["accepted from O, 2.26 Å from the H", "accepted from O, 2.51 Å from the H"], "height_over_the_clean_face's_outermost_heavy_atom_ang": 1.9, "binding_energy_eV": {"r²SCAN": 204.63, "HSE06": 204.6, "PBEsol": 204.65}, "shifts": [{"from": "free AlMe2Cl's Cl bonded to Al", "eV": {"r²SCAN": -0.72, "HSE06": -0.73, "PBEsol": -0.71}, "initial-state_part_in_r²SCAN_eV": 0.09, "final-state_part_in_r²SCAN_eV": -0.81}], "in_r²SCAN": {"bader_charge_without_and_with_the_hole_e": [-0.81, 0.01], "species'_gain_of_bader_electrons_with_the_hole": 0.1, "correction_for_the_hole's_images_already_included_eV": 2.24}}, {"line": "C 1s", "atom": "C3", "which_is": "C in AlMe2Cl, bonded to 3 H and Al", "atoms_like_it_with_itself": 1, "bond_lengths_ang": {"H": [1.09, 1.09, 1.09], "Al": [1.94]}, "height_over_the_clean_face's_outermost_heavy_atom_ang": 2.9, "binding_energy_eV": {"r²SCAN": 288.76, "HSE06": 288.8, "PBEsol": 288.86}, "shifts": [{"from": "free AlMe2Cl's C bonded to 3 H and Al", "eV": {"r²SCAN": -1.14, "HSE06": -1.14, "PBEsol": -1.14}, "initial-state_part_in_r²SCAN_eV": -0.62, "final-state_part_in_r²SCAN_eV": -0.52}], "in_r²SCAN": {"bader_charge_without_and_with_the_hole_e": [-0.76, -1.38], "species'_gain_of_bader_electrons_with_the_hole": 0.06, "correction_for_the_hole's_images_already_included_eV": 2.35}}, {"line": "C 1s", "atom": "C4", "which_is": "C in AlMe2Cl, bonded to 3 H and Al", "atoms_like_it_with_itself": 1, "bond_lengths_ang": {"H": [1.09, 1.09, 1.1], "Al": [1.96]}, "height_over_the_clean_face's_outermost_heavy_atom_ang": 1.6, "binding_energy_eV": {"r²SCAN": 289.0, "HSE06": 289.03, "PBEsol": 289.08}, "shifts": [{"from": "free AlMe2Cl's C bonded to 3 H and Al", "eV": {"r²SCAN": -0.91, "HSE06": -0.91, "PBEsol": -0.92}, "initial-state_part_in_r²SCAN_eV": -0.16, "final-state_part_in_r²SCAN_eV": -0.75}], "in_r²SCAN": {"bader_charge_without_and_with_the_hole_e": [-0.7, -1.4], "species'_gain_of_bader_electrons_with_the_hole": 0.08, "correction_for_the_hole's_images_already_included_eV": 2.23}}, {"line": "O 1s", "atom": "O5", "which_is": "surface O bonded to H and Si, and to Al of the species", "atoms_like_it_with_itself": 1, "bond_lengths_ang": {"H": [0.99], "Si": [1.68], "species Al": [1.93]}, "hydrogen_bonds": ["donated to O, 1.94 Å from the H"], "height_over_the_clean_face's_outermost_heavy_atom_ang": -0.1, "binding_energy_eV": {"r²SCAN": 539.62, "HSE06": 539.6, "PBEsol": 539.5}, "shifts": [{"from": "the substrate's own line", "eV": {"r²SCAN": 1.65, "HSE06": 1.65, "PBEsol": 1.56}, "initial-state_part_in_r²SCAN_eV": 1.44, "final-state_part_in_r²SCAN_eV": 0.21}], "in_r²SCAN": {"bader_charge_without_and_with_the_hole_e": [-1.55, -0.99], "correction_for_the_hole's_images_already_included_eV": 2.08}}], "agreement_of_the_functionals": {"shifts_whose_sign_they_agree_on": 5, "shifts_whose_sign_they_disagree_on": 0, "their_mean_span": "0.03 eV, or 3% of the shifts' mean size"}, "clean_face's_top_atoms'_binding_energies_in_r²SCAN_eV": ["O bonded to H and Si, 0.3 Å deep: 538.52", "O bonded to 2 Si, 1.3 Å deep: 538.13", "O bonded to 2 Si, 1.9 Å deep: 538.04", "O bonded to 2 Si, 2.9 Å deep: 537.98"], "structure": {"about": "In Å, with z along the outward normal. The atoms with lines are numbered, and the rest of the species and the slab's nearest atoms follow.", "cell_ang": [[12.857, 0.0, 0.0], [-2.052, 12.692, 0.0], [0.0, 0.0, 23.0]], "atoms": ["Al1 0.00 0.00 0.00", "Cl2 -1.25 -1.83 0.10", "C3 1.58 -0.14 1.11", "C4 -1.13 1.59 -0.19", "O5 0.58 -0.29 -1.81", "H 1.34 -0.15 2.18", "H 2.27 0.69 0.95", "H 2.14 -1.06 0.91", "H -0.60 2.44 -0.62", "H -1.56 1.91 0.76", "H -1.94 1.29 -0.86", "H 0.68 -1.26 -1.98", "Si 0.71 0.60 -3.23", "H -2.82 2.81 -1.12", "H -2.75 -0.93 -1.34", "O -3.14 -0.40 -2.05", "H -0.01 -3.34 -1.48", "O 0.89 -0.52 -4.36", "O -3.48 3.29 -1.64", "O 1.94 1.62 -3.09", "O -0.65 1.41 -3.49", "O 0.58 -3.18 -2.23", "O 3.03 -1.72 -3.49", "Si 1.93 -1.73 -4.66"]}, "run_times": ["the ground state of a slab in VASP, in PBEsol and then r²SCAN and then HSE06, with its answer to a field (122 atoms): 1,021 s on 16 vCPUs (Intel Xeon).", "a core hole of a slab in VASP, in PBEsol and then r²SCAN and then HSE06, 5 runs (122 atoms): 550 to 878 s each on 16 vCPUs (AMD EPYC)."]}